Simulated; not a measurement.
{"fragment": "SiH3", "formula": "SiH3", "face": "Mo(111)", "about": "Part of a network of reactions for the thermal atomic layer deposition of Mo on itself. The slab was cut from the crystal at rev-vdW-DF2's lattice (a = 3.149 Å), and is 9.7 Å thick, with its lowest 50% of atoms held. In rev-vdW-DF2 its surface energy is 8% above that of the lowest face that was tried, (110). In rev-vdW-DF2's tests of this slab with Cl, CO and an adatom, a finer k-mesh than the energies' moved an energy of adsorption by up to 0.03 eV (1.5%), a wider cell (where the site was the same) by 0.010 eV (0.6%), and more held layers by 0.06 eV (3.7%), where the percentages are of those energies' mean size.", "method": "Plane-wave PAW DFT. rev-vdW-DF2 made the structures and vibrations, from starts that learned potentials proposed, and r²SCAN+rVV10, optB88-vdW and RPBE are single points on those structures. optB88-vdW is close kin to rev-vdW-DF2, so their agreement shows little, and RPBE has no dispersion, so it binds large fragments too weakly. A star marks what is adsorbed. Each fragment is alone in its cell on a clean face, where a film that grows is crowded and rough. Energies are electronic, with no zero-point energy unless they say so. The slab is Mo84, with its lowest 42 atoms held, in a cell of 1.20 nm² by 25 Å, with a dipole correction. Its k-mesh is 2×2 shifted for structures and 3×3 shifted for energies, which are extrapolated from a Gaussian smearing of 0.2 eV. Each energy had a search for lower electronic states. rev-vdW-DF2's also tested for a magnet, and the other methods have spin only where it found one. Free molecules and solids were relaxed in rev-vdW-DF2 too, in cells and meshes of their own, and each method has one cutoff for them and the slab. Atoms count as bonded within 1.22 times the sum of their covalent radii plus 0.1 Å, and hollows of different stacking aren't told apart. Wavenumbers are with the slab held still, so by the reduced mass the stretch of a bond to one of its atoms is too low, by up to about half where that atom is much the lighter.", "search": "The learned potential PET-MAD relaxed 32 starts, which were made by docking it at random sites. It then tried 16 changes to the lowest. Another learned potential relaxed 96 more starts. DFT relaxed 2 of the proposed structures.", "known_errors": ["Against 9 binding energies of H, O and small molecules on Ru, Rh and Ir, derived from measurements, the mean absolute error was 0.33 eV (29% of the mean size) in rev-vdW-DF2, 0.49 (43%) in r²SCAN+rVV10, 0.33 (29%) in optB88-vdW and 0.29 (25%) in RPBE. In rev-vdW-DF2, all of them were too strong. RPBE's error is mostly that of NH₃ and two alkanes, which it binds too weakly or not at all. In rev-vdW-DF2, 7 differences between them of over 0.2 eV (0.61 on average) were 25% off, and 100% had the right sign. So rev-vdW-DF2 missed our pass mark (0.2 eV and 25%, with differences under 50% off and 85% right in sign). Trends between faces are barely tested. No measured case had a halogen, a precursor or a large ligand, or was on Mo or a compound.", "A random 75 early fragments were searched again, about three times as hard and from another seed. In rev-vdW-DF2 that found a state over 0.1 eV lower (3% of a mean formation energy) in 6 of them, by at most 0.8 eV. The larger ones among them had had about 50 to 65 starts on PET-MAD, where later ones have 112."], "first_starts_that_became_something_else_on_PET-MAD": {"3 H* + Si*": 7, "SiH2* + H*": 5, "SiH* + 2 H*": 5}, "formation_energy_eV": {"reaction": "SiH4(g) → SiH3* + 0.5 H2(g)", "rev-vdW-DF2": -2.6, "r²SCAN+rVV10": -2.98, "optB88-vdW": -2.37, "RPBE": -2.06, "range": "0.92 eV, 37% of their mean size (0.61 eV without RPBE)", "signs": "agree"}, "in_rev-vdW-DF2": {"bonded": "Si to 7 Mo; H to 1 Mo (×3)", "bonds_to_the_slab_Å": {"Si1–Mo(s)": [2.46, 2.65, 2.66, 2.66, 3.02, 3.02, 3.03], "H2–Mo(s)": [1.96], "H3–Mo(s)": [1.96], "H4–Mo(s)": [1.96]}, "own_bonds_Å": {"Si1–H2": 1.64, "Si1–H3": 1.63, "Si1–H4": 1.64}, "bader_charge_e": -0.67, "bader_charges_e": {"Si1": 1.15, "H2": -0.61, "H3": -0.61, "H4": -0.61}, "work_function_eV": {"clean": 4.27, "with_it": 4.34}, "d_band_centre_of_the_bonded_atoms_when_clean_eV": -0.17, "largest_move_of_a_slab_atom_Å": 0.17, "wavenumbers_cm-1": "230 233 321 504 549 553 984 988 1241 1407 1411 1427", "poses_and_their_eV_above_it_on_the_structures_mesh": [["Si to 7 Mo; H to 1 Mo (×3)", 0.0], ["Si to 3 Mo; H to 1 Mo (×2)", 0.84]], "structure_Å": "Si1 0.00 0.00 0.85; H2 1.39 -0.26 1.68; H3 -0.46 1.33 1.68; H4 -0.92 -1.07 1.68; Mo(s) 0.01 0.00 -1.61; Mo(s) -2.54 0.50 -0.70; Mo(s) 0.85 -2.45 -0.70; Mo(s) 1.71 1.96 -0.70; Mo(s) -0.84 2.41 0.08; Mo(s) 2.51 -0.47 0.08; Mo(s) -1.66 -1.92 0.08"}, "run_times": ["a search for a fragment's poses with the learned potential PET-MAD (88 atoms): 325 s on 16 vCPUs (Intel Xeon).", "relaxations with a learned potential, and not DFT (88 atoms): 13 s on one shared H100.", "rev-vdW-DF2 relaxation of a slab, 3 runs (84 to 88 atoms): 68 to 132 s each on 16 vCPUs (AMD EPYC, Intel Xeon).", "rev-vdW-DF2 single point on a slab, with a search for lower electronic states, 3 runs (84 to 88 atoms): 55 to 929 s each on 16 vCPUs (AMD EPYC, Intel Xeon).", "r²SCAN+rVV10 single point on a slab, with a search for lower electronic states, 2 runs (84 to 88 atoms): 183 to 276 s each on 16 vCPUs (AMD EPYC).", "optB88-vdW single point on a slab, with a search for lower electronic states, 2 runs (84 to 88 atoms): 81 to 102 s each on 16 vCPUs (AMD EPYC, Intel Xeon).", "RPBE single point on a slab, with a search for lower electronic states, 2 runs (84 to 88 atoms): 60 to 168 s each on 16 vCPUs (AMD EPYC, Intel Xeon).", "rev-vdW-DF2 force constants of an adsorbate by finite differences in the DFT code (88 atoms): 520 s on 16 vCPUs (AMD EPYC)."]}